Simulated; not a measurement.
{"formula": "FeAlSi", "space_group": "I4mm", "property": "magnetocrystalline anisotropy and orbital moments", "method": {"name": "r²SCAN with spin–orbit coupling, in the projected form, by second variation, summed by tetrahedra", "program": "dft", "known_error": "On 20 ferromagnetic metals in our tests, given their measured structures and orders, it had the measured easy direction for 16 and the anisotropy constant within a factor of two for 10, but another order can reverse its sign. r²SCAN has no unique form for spins that can tilt. On 60 random magnets with small cells, in the DFT code but with smearing, older PAW data and coarser k-meshes, the spin–orbit part in its multicollinear form, which we trust less, differed from the projected form's by a median of 21%, and had the other sign for 6. In the projected form, second variation came within 10% of self-consistent runs for 56 of the 58 of those that had both."}, "notes": ["These values belong to the calculated collinear order, which may well not be the real one, and another order would have others.", "The anisotropy is for 0 K, and includes the dipolar energy. We haven't tested the orbital moments against measurements.", "The remaining notes are on the crystal's structure and ground state.", "r²SCAN puts the magnetic metals Cr, Fe and Co too low in energy beside many of their compounds, so one that has been made can seem unstable, most of all where that element is among its competing phases.", "r²SCAN can give a metal moments that are too large, or that the real one lacks, and can choose the wrong order."], "caution": "The crystal's structure or ground state is in some doubt; see the notes after the results.", "values": {"anisotropy_constant_MJ_per_m3": 0.23, "anisotropy_energy_meV_per_magnetic_atom": 0.053, "easy_axis": "c", "direction_is_clear_of_the_k_point_error": true, "orbital_moments_μB": {"spins along c": {"Fe": 0.014}, "spins along a": {"Fe": 0.013}}}, "structure": {"cell": {"a": 3.051, "c": 7.784}, "sites": [["Fe", "2a", 0, 0, 0], ["Al", "2a", 0, 0, 0.3273], ["Si", "2a", 0, 0, 0.6426]], "relaxed_in": "r²SCAN", "starting_structure": "a calculated one from the Alexandria database"}, "ground_state": {"method": "r²SCAN", "program": "dft", "energy_above_hull_meV_per_atom": 39, "magnetic_order": "antiferromagnetic", "kind_of_order_is_decided_in_this_method": false}, "notes_on_the_results": {"notes": ["In the calculated order, spins are parallel out to 4.31 Å, and opposed in all of the Fe–Fe pairs at 4.45 Å and in none at 6.10 Å. The real crystal's pattern can be another.", "Spin–orbit coupling is added to the collinear state by second variation. In r²SCAN the spin moments within atomic spheres are Fe ±1.31 μB.", "The easy axis is c. Spins at right angles to it, along a, cost 0.053 meV per magnetic atom more, so K = 0.234 MJ/m³, to within about 0.005 from the k-points and how they are summed.", "In meV per magnetic atom, the energy along a less that along c is made of +0.070 from spin–orbit coupling in second variation with smearing, +0.001 from removing the smearing and −0.019 from the dipolar fields between the atoms (without a sample's shape). Half the change in each element's spin–orbit energy is Fe +0.069, Al +0.000, Si +0.001. That splits what two elements cause together equally between them, and would add up to the first part if second order were exact.", "Orbital moments are means over a site's atoms, projected on orthogonalised (Löwdin) atomic orbitals, in second variation, and positive where parallel to the atom's spin.", "The dipolar part is summed over the spin density of the run without spin–orbit coupling. It leaves out each atom's field on itself, taking an atom to be all the points that lie nearest to it. With touching spheres as the atoms, it would be −0.018 meV per magnetic atom, in place of −0.019.", "In its projected form, r²SCAN sees the spin density only along the direction that is being tested, so a tilt of the spins away from that direction has no exchange field.", "The finest k-mesh has 3,888 points. The directions' energies are summed on it by tetrahedra, which have no smearing but converge more slowly with the k-mesh. The density, the spin and orbital moments and the elements' shares have a Gaussian smearing of 0.1 eV. The PAW data and the cutoff, of 561 eV, are the defaults of the DFT code.", "The remaining notes are on the crystal's structure and ground state.", "The magnetic order is undecided, since the lowest states are too close to rank with confidence."]}, "run_times": {"this_property": ["r²SCAN single point (6 atoms, 486 k-points, spin-polarised): 26 s on 4 vCPUs (Intel Xeon).", "NumPy and SciPy, dipolar sum over the spin density: 6 s on 4 vCPUs (Intel Xeon).", "r²SCAN single point with force-theorem magnetic anisotropy, continued from the converged state (6 atoms, 486 k-points, 3,888-point k-mesh for the non-self-consistent bands, spin-polarised): 5.9 min on 4 vCPUs (Intel Xeon).", "Together these used 26 vCPU-minutes."]}}